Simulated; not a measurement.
{"formula": "ScAu", "space_group": "Pm-3m", "property": "surface energy and work function", "of": {"face": "(1 1 0)", "termination": "ScAu, with ScAu at 2.39 Å beneath it as cut"}, "method": {"name": "r²SCAN on a slab", "program": "dft", "known_error": "In our r²SCAN tests, work functions were 0.2 eV too low on average and up to 0.7 (37 faces of 16 crystals), and five elements' mean surface energies within 21% of measurement; compounds' are untested."}, "notes": ["The surface stress is rough: in our test on one face of a metal, it went from 0.8 to 1.9 N/m with the mesh and the thickness.", "The cut breaks 24.7 Sc–Au (2.93 Å), 12.3 Au–Au (3.38 Å) and 12.3 Sc–Sc (3.38 Å) bonds per nm², for the two new faces together.", "The slab is bare and stoichiometric. A learned potential (PET-OMat) chose its cut and starting positions, from which r²SCAN relaxed it. A reconstruction may have been missed, and no other thickness was tried.", "The values leave out spin–orbit coupling."], "values": {"surface_energy_J_per_m2": 1.22, "work_function_eV": 3.7, "tensile_surface_stress_averaged_over_directions_N_per_m": 2.1, "outer_atoms_move_out_from_slab_middle_A": {"Sc": 0.05, "Au": -0.19}}, "structure": {"cell": {"a": 3.384}, "sites": [["Sc", "1a", 0, 0, 0], ["Au", "1b", 0.5, 0.5, 0.5]], "relaxed_in": "r²SCAN", "starting_structure": "a measured one from the Crystallography Open Database", "slab": {"atoms": 14, "thickness_A": 16.7, "surface_cell": {"a": 3.38, "b": 4.79, "gamma": 90.0}}}, "ground_state": {"method": "r²SCAN", "program": "dft", "energy_above_hull_meV_per_atom": 0, "magnetic_order": "none"}, "run_times": {"this_property": ["The learned potential PET-OMat, first guess at the structure, which DFT may not use (2 atoms): 7 s on 4 vCPUs (Intel Xeon).", "The learned potential PET-OMat, screening and relaxations of candidate slabs, 3 runs (at most 112 atoms): from 18 s (1 face) to 32 s (7 faces) on 16 vCPUs, summing to 73 s.", "r²SCAN relaxation in a fixed cell, 5 runs (cell with vacuum): from 11 s (10 atoms, 121 k-points, 4 steps) to 74 s (32 atoms, 40 k-points, 6 steps) on 16 vCPUs (AMD EPYC), summing to 2.4 min.", "r²SCAN single point, 4 runs (cell with vacuum): from 17 s (16 atoms, 144 k-points) to 48 s (32 atoms, 84 k-points) on 16 vCPUs (AMD EPYC), summing to 1.9 min.", "r²SCAN single point, 6 runs: from 12 s (2 atoms, 5,120 k-points) to 53 s (4 atoms, 2,856 k-points) on 4 vCPUs (AMD EPYC), summing to 2.7 min.", "Together these used 99 vCPU-minutes.", "These runs were for 5 cuts of its faces together."]}}